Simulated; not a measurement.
{"formula": "CoPd4Ag", "space_group": "P4/mmm", "property": "plasma frequency and Fermi velocity", "method": {"name": "r²SCAN", "program": "The DFT code and BoltzTraP2 26.3.1", "known_error": "In our tests on 28 metals, its plasma frequencies missed the measured ones by 13% in the median and were mostly too high, most of all in the magnets Fe and FeSn, at 1.7 and 2.6 times the measured."}, "notes": ["BoltzTraP2 interpolated the bands from 338 irreducible k-points. The sums over the Fermi surface are at 300 K, without spin–orbit coupling. The plasma frequency is Drude's, unscreened. All electrons are taken to have one mean free path λ, which isn't calculated. Correlations that make electrons heavier are left out.", "These are the figures of the magnetic order that is given, and can change much with that order.", "The remaining notes are on the crystal's structure and ground state.", "r²SCAN puts the magnetic metals Cr, Fe and Co too low in energy beside many of their compounds, so one that has been made can seem unstable, most of all where that element is among its competing phases.", "r²SCAN can give a metal moments that are too large, or that the real one lacks, and can choose the wrong order."], "caution": "The crystal's structure or ground state is in some doubt; see the notes after the results.", "structure": {"cell": {"a": 2.741, "c": 11.76}, "sites": [["Co", "1a", 0, 0, 0], ["Pd", "2g", 0, 0, 0.3221], ["Pd", "2h", 0.5, 0.5, 0.1495], ["Ag", "1d", 0.5, 0.5, 0.5]], "relaxed_in": "r²SCAN", "starting_structure": "a calculated one from the Alexandria database"}, "values": {"plasma_frequency_eV": 5.37, "rms_fermi_velocity_1e5_m_per_s": 4.57, "resistivity_times_mean_free_path_1e-16_ohm_m2": 9.02, "lowest_plasma_frequency_eV": 2.6, "highest_plasma_frequency_eV": 6.31, "resistivity_times_mean_free_path_along_best_axis_1e-16_ohm_m2": 6.47, "resistivity_times_mean_free_path_along_worst_axis_1e-16_ohm_m2": 42.5}, "ground_state": {"method": "r²SCAN", "program": "dft", "energy_above_hull_meV_per_atom": 13, "magnetic_order": "antiferromagnetic", "kind_of_order_is_decided_in_this_method": false}, "notes_on_the_results": {"notes": ["The plasma frequency is 6.31 eV in the ab plane and 2.60 along c, with a root mean square of 5.37. On their own k-mesh, these sums have 0.78 states per eV and atom at the Fermi level.", "The resistivity times λ is 6.47 × 10⁻¹⁶ Ω m² in the ab plane and 42.5 along c, with a harmonic mean of 9.02.", "The remaining notes are on the crystal's structure and ground state.", "The magnetic order is undecided, since the lowest states are too close to rank with confidence."]}, "run_times": {"this_property": ["r²SCAN single point with band energies, 6 runs (12 atoms, 648 k-points, spin-polarised): from 29 s (bands at 64 k-points) to 59 s (bands at 320 k-points) on 16 vCPUs (AMD EPYC), summing to 4.4 min.", "BoltzTraP2, band interpolation and Boltzmann transport, 3 runs (12 atoms): from 26 s (38 bands, 338 irreducible k-points) to 33 s (40 bands, 135 irreducible k-points) on 4 vCPUs (Intel Xeon), summing to 87 s.", "Together these used 77 vCPU-minutes."]}}